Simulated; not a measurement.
{"formula": "Sr3Cu8Sn4", "space_group": "P6_3mc", "property": "Bader charges", "method": {"name": "r²SCAN, with Bader's analysis of the density", "program": "our DFT code", "known_error": "In our tests on over 100 crystals, our DFT code's and VASP's mean charges of an element differed by 0.01 e in the median, and by about 0.3 e at most, in perchlorates, where our DFT code's match a calculation with all the electrons."}, "notes": ["Sites are numbered by element in the order of the structure's list, and are given only where an element's atoms differ by 0.05 e or more.", "A Bader charge is not an oxidation state: in a salt it's usually smaller, and in an alloy it also counts how the atoms share the space.", "Our own script averages the atoms' charges, and gives any maximum of the density on a bond between two like atoms of a non-metal or metalloid to those atoms.", "Electrons between the atoms, as in an electride, count as an atom's unless the density has a maximum there.", "The values leave out spin–orbit coupling."], "structure": {"cell": {"a": 9.299, "c": 7.86}, "sites": [["Sr", "6c", 0.4751, 0.5249, 0], ["Cu", "2a", 0, 0, 0.2273], ["Cu", "2b", "1/3", "2/3", 0.3346], ["Cu", "6c", 0.0968, 0.9032, 0.98], ["Cu", "6c", 0.1593, 0.8407, 0.6748], ["Sn", "2b", "1/3", "2/3", 0.6802], ["Sn", "6c", 0.165, 0.835, 0.2959]], "relaxed_in": "r²SCAN", "starting_structure": "a calculated one from the Materials Project"}, "values": {"mean_charges_e": {"Sr": 1.33, "Cu": -0.24, "Sn": -0.51}, "charges_of_unlike_sites_e": {"Cu1": -0.09, "Cu2": -0.48, "Cu3": -0.19, "Cu4": -0.27, "Sn1": -0.87, "Sn2": -0.39}, "mean_basin_volumes_Å3": {"Sr": 19.2, "Cu": 15.8, "Sn": 27.6}}, "ground_state": {"method": "r²SCAN", "program": "our DFT code", "energy_above_hull_meV_per_atom": 54, "magnetic_order": "none"}, "run_times": {"this_property": ["Our DFT code, r²SCAN single point with Bader charges (30 atoms, 189 k-points): 94 s on 16 vCPUs (AMD EPYC)."]}}